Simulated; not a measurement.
{"formula": "BaCaSn2O6", "space_group": "Pmc2_1", "property": "Mössbauer parameters", "of": {"nucleus": "119Sn"}, "method": {"name": "r²SCAN", "program": "dft", "known_error": "In our tests its isomer shifts missed 27 measured ones by 0.12 mm/s on average, and its splittings were typically a quarter off, and too large for tin(II)."}, "notes": ["The parameters are for atoms at rest. Velocities are for the γ ray of 23.87 keV. The splitting has the sign of eQVzz, for the excited level's tabulated quadrupole moment Q of −132 mb (Stone, IAEA, INDC(NDS)-0833, 2021).", "The isomer shift is against CaSnO₃ or SnO₂, from the density at the nucleus by a straight line that is fitted to the measured shifts of 27 sites. How well it ranks similar crystals hasn't been tested.", "Spin–orbit coupling is left out, which can move the gradients at and beside Sn. In our tests it moved some heavy elements' by next to nothing, and Bi's in Bi₂Se₃ by over half.", "The remaining notes are on the crystal's structure and ground state.", "The gap of an oxide of Zn, Cd, In or tetravalent Sn in r²SCAN is often half the real one."], "structure": {"cell": {"a": 8.132, "b": 5.713, "c": 5.755}, "sites": [["Ba", "2a", 0, 0.2432, 0], ["Ca", "2b", 0.5, 0.2493, 0.0622], ["Sn", "4c", 0.2585, 0.2491, 0.5194], ["O", "2a", 0, 0.2939, 0.5185], ["O", "2b", 0.5, 0.1643, 0.4864], ["O", "4c", 0.2314, 0.0352, 0.2329], ["O", "4c", 0.2998, 0.4661, 0.8014]], "relaxed_in": "r²SCAN", "starting_structure": "a calculated one from the Open Quantum Materials Database"}, "values": {"sites": {"Sn": {"isomer_shift_mm_per_s": 0.08, "quadrupole_splitting_mm_per_s": -0.1, "Vzz_1e21_V_per_m2": 1.16, "asymmetry": 0.32, "Vzz_axis": "at 43° to its shortest bond (to O)"}}}, "ground_state": {"method": "r²SCAN", "program": "dft", "energy_above_hull_meV_per_atom": 47, "magnetic_order": "none"}, "notes_on_the_results": {"notes": ["By Löwdin's projections, Sn's valence shell holds 0.77 s and 1.51 p electrons, of which the p orbital along the axis of Vzz holds 0.50 electrons, and the two across it 0.50 each on average. These counts move charge from anions to cations, so they compare only between sites with like neighbours, and to about 0.03 electron. In our tests an imbalance of under 0.2 electron followed the gradient poorly. In a few test crystals an s electron was worth about +3.6 mm/s of shift, and a p electron −0.4."]}, "run_times": {"this_property": ["r²SCAN single point with electric field gradients (20 atoms, 150 k-points): 36 s on 4 vCPUs (AMD EPYC).", "r²SCAN single point (20 atoms, 150 k-points): 52 s on 4 vCPUs (AMD EPYC).", "Together these used 5.9 vCPU-minutes."]}}